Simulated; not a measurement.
{"formula": "Sc2Mo3Ge4", "space_group": "Pnma", "property": "Bader charges", "method": {"name": "r²SCAN, with Bader's analysis of the density", "program": "our DFT code", "known_error": "In our tests on over 100 crystals, our DFT code's and VASP's mean charges of an element differed by 0.01 e in the median, and by about 0.3 e at most, in perchlorates, where our DFT code's match a calculation with all the electrons."}, "notes": ["Sites are numbered by element in the order of the structure's list, and are given only where an element's atoms differ by 0.05 e or more.", "A Bader charge is not an oxidation state: in a salt it's usually smaller, and in an alloy it also counts how the atoms share the space.", "Our own script averages the atoms' charges, and gives any maximum of the density on a bond between two like atoms of a non-metal or metalloid to those atoms.", "Electrons between the atoms, as in an electride, count as an atom's unless the density has a maximum there."], "structure": {"cell": {"a": 6.688, "b": 12.852, "c": 6.897}, "sites": [["Sc", "8d", 0.0105, 0.0905, 0.1734], ["Mo", "4c", 0.1634, 0.25, 0.5029], ["Mo", "8d", 0.1702, 0.6256, 0.343], ["Ge", "4c", 0.0292, 0.25, 0.8779], ["Ge", "4c", 0.3072, 0.25, 0.1524], ["Ge", "8d", 0.1757, 0.0456, 0.5418]], "relaxed_in": "r²SCAN", "starting_structure": "a calculated one from the Materials Project"}, "values": {"mean_charges_e": {"Sc": 1.52, "Mo": 0.25, "Ge": -0.95}, "charges_of_unlike_sites_e": {"Mo1": 0.3, "Mo2": 0.23, "Ge1": -0.74, "Ge2": -0.97, "Ge3": -1.04}, "mean_basin_volumes_Å3": {"Sc": 11.1, "Mo": 16.6, "Ge": 19.1}}, "ground_state": {"method": "r²SCAN", "program": "our DFT code", "energy_above_hull_meV_per_atom": 0, "magnetic_order": "none"}, "run_times": {"this_property": ["Our DFT code, r²SCAN single point with Bader charges (36 atoms, 150 k-points): 52 s on 16 vCPUs (AMD EPYC)."]}}